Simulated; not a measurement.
{"formula": "CaCO3", "space_group": "Ama2", "property": "refractive index and optical absorption", "method": {"name": "r²SCAN by independent particles, moved to HSE06's gap, without excitons, local fields, phonons or spin–orbit coupling", "program": "dft", "known_error": "In our tests on 54 crystals with direct gaps over 1.2 eV, it missed the refractive index measured below the gap by 3% on average, while Abbe numbers were about a quarter too high, and absorption near the edge was often only half the measured."}, "notes": ["Local fields, which are strong in a molecule or a molecular ion, would lower the index most along its bonds, and can halve the birefringence, though they hardly changed a carbonate's.", "The onsets share the error of HSE06's gap. In our tests on 19 crystals other than halides to which it gave over 6 eV, HSE06 missed the measured gap, mostly an edge of absorption, by 0.65 eV on average, and was usually too narrow.", "Coordinates of k are in the reciprocal axes of the conventional cell.", "The remaining notes are on the crystal's structure and ground state.", "The gap in r²SCAN is typically 20 to 30% too narrow, by our tests."], "values": {"refractive_index_at_long_wavelengths": 1.62, "electronic_permittivity": 2.63, "refractive_index_at_589_nm": 1.64, "refractive_index_at_589_nm_by_polarisation": {"along a": 1.7, "along b": 1.53, "along c": 1.67}, "birefringence_at_long_wavelengths": 0.165, "birefringence_at_589_nm": 0.172, "abbe_number": 64, "onset_of_direct_absorption_at_1_per_μm_eV": 7.14, "onset_above_band_gap_eV": 0.52, "onset_of_direct_absorption_at_10_per_μm_eV": 8.24, "direct_absorption_at_589_nm_per_μm": 0, "efficiency_of_an_ideal_solar_cell_0.5_μm_thick_by_direct_absorption_percent": 0.0}, "measured": ["Measured on CaCO3 (R-3c): electronic permittivity 2.17 (along c, infrared reflectance).", "Measured on CaCO3 (R-3c): electronic permittivity 2.63 (in the basal plane, infrared reflectance).", "Measured on CaCO3 (calcite): refractive index 1.658 (at 589 nm, one index of a birefringent crystal).", "Measured on CaCO3 (R-3c): refractive index 1.658 (single crystal, at 589.3 nm, in the basal plane, 300 K).", "Measured on CaCO3 (calcite, R-3c): refractive index 1.486 (at 589 nm, along c, 293 K).", "Measured on CaCO3 (calcite): refractive index 1.6585 (at 589.3 nm, in the basal plane, 298 K, relative to air).", "Measured on CaCO3 (R-3c): refractive index 1.4864 (at 589.3 nm, along c).", "Measured on CaCO3 (calcite, R-3c): refractive index 1.658 (at 589 nm, in the basal plane, 293 K).", "Measured on CaCO3 (calcite, R-3c): refractive index 1.486 (single crystal, at 630 nm, along c).", "Measured on CaCO3 (calcite, R-3c): size of the birefringence 0.172 (optically negative).", "Measured on CaCO3 (calcite, R-3c): size of the birefringence 0.17 (single crystal, visible light).", "Measured on CaCO3 (calcite, R-3c): size of the birefringence 0.17 (at 589 nm)."], "structure": {"cell": {"a": 8.507, "b": 6.364, "c": 4.524}, "sites": [["Ca", "4a", 0, 0, 0], ["C", "4b", 0.25, 0.1439, 0.4382], ["O", "4b", 0.25, 0.1068, 0.1597], ["O", "8c", 0.117, 0.1647, 0.5713]], "relaxed_in": "r²SCAN", "starting_structure": "a calculated one from the Alexandria database"}, "ground_state": {"method": "r²SCAN", "program": "dft", "energy_above_hull_meV_per_atom": 46, "magnetic_order": "none"}, "notes_on_the_results": {"notes": ["Every transition is moved up by 1.37 eV, which makes the least direct gap 7.04 eV, as in HSE06. The band gap in HSE06 is 6.62 eV, and without phonons nothing is absorbed between the two.", "The transition across r²SCAN's least direct gap, at a point near k = (0, 0.01, 0.36), is weak: its Kane energy 2|p|²/m is 0.06 eV, as a mean over polarisations (0.17 along a, 0.00 along b and 0.00 along c). The first transition at that point whose mean Kane energy is 1 eV or more lies 1.38 eV higher.", "Some polarisation reaches 1 per μm at 7.06 eV, and at 7.49 eV all of them do, a spread of 0.43 eV. By axis, it is first reached at 7.06 eV along a, 7.38 eV along b and 7.49 eV along c.", "Up to 14 eV, the mean ε₂, smoothed by 0.1 eV, has peaks of 5.1 at 8.8 eV and 1.9 at 12.6 eV.", "The remaining notes are on the crystal's structure and ground state.", "The crystal lies 46 meV per atom above another structure of this formula, a measured one (COD 9000965) in space group R-3c."]}, "run_times": {"this_property": ["HSE06 single point with band energies (10 atoms, 63 k-points, bands at 6 k-points): 13 s on 16 vCPUs (Intel Xeon).", "r²SCAN single point with independent-particle optics (10 atoms, 144 k-points, 72-point k-mesh for the optics, 72 bands, k·p interpolation between the k-points): 54 s on 4 vCPUs (Intel Xeon).", "r²SCAN single point with independent-particle optics (10 atoms, 144 k-points, 1 k-point for the optics, 30 empty bands): 18 s on 4 vCPUs (Intel Xeon).", "Together these used 8.3 vCPU-minutes."]}}